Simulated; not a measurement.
{"formula": "PbMgSn2Br8", "space_group": "P2/m", "property": "electric field gradients and quadrupole couplings", "method": {"name": "r²SCAN+rVV10", "program": "dft", "known_error": "In our tests on 74 crystals, 83 quadrupole couplings of various elements lay typically 10% from the measured ones, and within 25% four times in five, though small ones can be far off."}, "notes": ["The gradients are for atoms at rest. Vzz is the tensor's principal value of largest size. A coupling is the size of eQVzz/h, for the isotope's tabulated quadrupole moment Q (Stone, IAEA, INDC(NDS)-0833, 2021). A site's number counts its element's sites in the structure's order.", "Spin–orbit coupling is left out, which can move the gradients at and beside Pb and Sn. In our tests it moved some heavy elements' by next to nothing, and Bi's in Bi₂Se₃ by over half.", "We haven't compared a gradient at Pb with measurement, so the known error doesn't cover it.", "The remaining notes are on the crystal's structure and ground state.", "Without spin–orbit coupling, the gap in r²SCAN+rVV10 of a halide of Tl or Pb is typically about 10% too narrow.", "With spin–orbit coupling a gap in r²SCAN+rVV10 is usually too narrow, so it needn't be nearer the real one than the gap without."], "caution": "Some of these results are doubtful; see the notes after them.", "values": {"sites": {"Pb": {"Vzz_1e21_V_per_m2": -8.06, "asymmetry": 0.83}, "Mg": {"Vzz_1e21_V_per_m2": 0.31, "asymmetry": 0.44, "isotope": "25Mg", "quadrupole_coupling_size_MHz": 1.48, "highest_NQR_line_MHz": 0.43}, "Sn": {"Vzz_1e21_V_per_m2": 1.62, "asymmetry": 0.89}, "Br1": {"Vzz_1e21_V_per_m2": -17.5, "asymmetry": 0.34, "Vzz_axis": "at 81° to its shortest bond (to Sn)", "isotope": "79Br", "quadrupole_coupling_size_MHz": 131, "highest_NQR_line_MHz": 66.5}, "Br2": {"Vzz_1e21_V_per_m2": -19.7, "asymmetry": 0.76, "Vzz_axis": "at 76° to its shortest bond (to Mg)", "isotope": "79Br", "quadrupole_coupling_size_MHz": 147, "highest_NQR_line_MHz": 80.3}, "Br3": {"Vzz_1e21_V_per_m2": -18.5, "asymmetry": 0.49, "Vzz_axis": "at 81° to its shortest bond (to Mg)", "isotope": "79Br", "quadrupole_coupling_size_MHz": 138, "highest_NQR_line_MHz": 71.8}}}, "structure": {"cell": {"a": 6.567, "b": 8.587, "c": 6.935, "beta": 90.47}, "sites": [["Pb", "1a", 0, 0, 0], ["Mg", "1b", 0, 0.5, 0], ["Sn", "2l", 0.5, 0.2627, 0.5], ["Br", "2m", 0.2533, 0, 0.6421], ["Br", "2n", 0.2255, 0.5, 0.673], ["Br", "4o", 0.2415, 0.2759, 0.1446]], "relaxed_in": "r²SCAN+rVV10", "starting_structure": "a calculated one from the Alexandria database"}, "ground_state": {"method": "r²SCAN+rVV10", "program": "dft", "energy_above_hull_meV_per_atom": 64, "magnetic_order": "none"}, "notes_on_the_results": {"notes": ["By Löwdin's projections, Br1's p orbital along the axis of Vzz holds 1.92 electrons, and the two across it 1.72 each on average; Br2's p orbital along the axis of Vzz holds 1.94 electrons, and the two across it 1.77 each on average; Br3's p orbital along the axis of Vzz holds 1.94 electrons, and the two across it 1.78 each on average. These counts move charge from anions to cations, so they compare only between sites with like neighbours, and to about 0.03 electron. In our tests an imbalance of under 0.2 electron followed the gradient poorly.", "Where the asymmetry is near 1, Vzz's sign and axis say little."]}, "run_times": {"this_property": ["r²SCAN+rVV10 single point with electric field gradients (12 atoms, 96 k-points): 12 s on 16 vCPUs (Intel Xeon).", "r²SCAN+rVV10 single point (12 atoms, 96 k-points): 7 s on 16 vCPUs (AMD EPYC).", "Together these used 5.1 vCPU-minutes."]}}